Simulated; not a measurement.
{"formula": "BaAg2SeS", "space_group": "I4cm", "property": "spin–orbit splittings at the band edges", "method": {"name": "r²SCAN with spin–orbit coupling", "program": "dft", "known_error": "In our tests on 11 semiconductors with no atom heavier than tellurium, r²SCAN's split-off energies were typically 5% under the measured ones (in Carrier and Wei, arXiv:cond-mat/0403409), while its gaps are usually too narrow, and its spin splittings have had only one test against measurement (Sakano et al., arXiv:1205.3005)."}, "notes": ["The bands, and so the gap, were made self-consistent with spin–orbit coupling, with no atom moved.", "Coordinates of k are in the reciprocal axes of the conventional cell.", "The remaining notes are on the crystal's structure and ground state.", "r²SCAN+rVV10 puts Cu's and Ag's filled d levels too high, so such a compound's gap is typically 0.6 to 1.1 eV too narrow, and can close."], "structure": {"cell": {"a": 6.479, "c": 12.807}, "sites": [["Ag", "8c", 0.1612, 0.6612, 0], ["Ba", "4a", 0, 0, 0.2119], ["Se", "4b", 0.5, 0, 0.1787], ["S", "4a", 0, 0, 0.449]], "relaxed_in": "r²SCAN+rVV10", "starting_structure": "a calculated one from the Alexandria database"}, "values": {"r²SCAN_gap_without_the_coupling_eV": 1.09, "r²SCAN_gap_with_the_coupling_eV": 1.07, "valence_top_at": "near k = (0.35, 0, 1)", "conduction_bottom_at": "Γ", "valence_spin_splitting_meV": 30, "conduction_spin_splitting_meV": 0, "conduction_spin_splitting_coefficient_α_eV_Å": 0.18}, "ground_state": {"method": "r²SCAN+rVV10", "program": "dft", "energy_above_hull_meV_per_atom": 79, "magnetic_order": "none"}, "notes_on_the_results": {"notes": ["Without the coupling, neither edge is a threefold level that lies clear of the other bands, so no split-off energy is given.", "Spins at the valence edge: the band's two branches lie 30 meV apart. The edge is a valley away from the k-points at which time reversal makes them meet, so it has no linear coefficient.", "Spins at the conduction edge: the band's two branches lie within 1 meV of each other. Near Γ they part by 2αk, with a linear coefficient α of 0.18 eV Å across [0 0 1] and next to nothing along it. The spins circle round the point at right angles to k, in Rashba's pattern. Their component along any one axis makes up at most 50% of their squared length, with each direction of k weighted by its splitting squared. Rashba's pattern makes up 100% of the spins' squared length, with the same weights."]}, "run_times": {"this_property": ["r²SCAN single point, 2 runs (10 atoms): 12 s (32 k-points) and 19 s (147 k-points) on 4 vCPUs (AMD EPYC).", "r²SCAN single point with band energies, 2 runs (10 atoms, 32 k-points): 14 s (bands at 10 k-points) and 28 s (bands at 39 k-points) on 4 vCPUs (AMD EPYC).", "r²SCAN+SOC single point with band energies (10 atoms, 32 k-points, with a search for the band edges over many further k-points): 49 s on 16 vCPUs (AMD EPYC).", "Together these used 18 vCPU-minutes."]}}